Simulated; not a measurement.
{"material": "amorphous Zn₆₈In₂₄W₈ oxide", "family": "amorphous oxide semiconductors", "design": {"base": "Zn", "second": "W", "second_percent": 8, "third": "In", "third_percent": 24, "fourth": null, "fourth_percent": 0}, "nominal_atomic_percent": {"In": 10.53, "O": 56.14, "W": 3.51, "Zn": 29.82}, "method": "One cell of this glass, which learned potentials quenched from the melt and DFT then relaxed. One cell's values scatter about the glass's. Springs kept the hot anions from pairing. So fast a quench leaves more disorder than a real glass has, and the composition may really crystallise or unmix. VASP then calculated the cells in r²SCAN+rVV10 at one k-point, without spin. A cell counts as relaxed if no force is over 0.15 eV/Å. A learned potential proposes how the ions follow a strain or a field, and directions in which it slides are pinned. That can leave one cell's modulus a fifth too high. The moduli are Voigt's averages, an upper bound. Neighbours are counted within 1.32 times the cation's usual distance to its three nearest anions, and their means are over the cations. The mean bond length averages each kind of bond's median. The formation energy is from the elements' crystals and molecules, whose runs had their own cutoff and k-meshes, with no correction. The electrons' responses are plain r²SCAN's. ε∞ is from our DFT code, by perturbation theory on a 3×3×3 mesh, with the cells as VASP had relaxed them. The ions' part of κ is VASP's, with Born charges from a finite field at one k-point. The spectrum is VASP's, of independent electrons on a 3×3×3 mesh, with the empty bands raised by HSE06's shift. Tauc's line is fitted where α is 30,000 to 200,000 per cm, and no gap is given where it ends well below the cells' lowest transitions. The index is at 633 nm, from our DFT code's ε∞, with that spectrum's dispersion.", "check_against_measurements": {"summary": "Against measurements on dense films and bulk glasses of oxides and oxynitrides, this method's mean error, and its root-mean-square error in a change, were: density 1% low and 5% (45 cases); Young's modulus 18% low and 21% (29 cases); index 1% high and 3% (34 cases); dielectric constant κ 3% low and 37% (76 cases); Tauc gap 13% low and 23% (31 cases, and 1 with no value). Over amorphous materials of all sorts, they were 1% high and 2% for 50 bond lengths, and 1% high and 13% for 53 coordination numbers. No formation energy or thermal conductivity was compared. Those cases had ε∞ from VASP's finite field at one k-point, so the index and κ with our DFT code's ε∞ haven't been compared with measurements.", "properties": {"density": {"bar": "met", "least_change_taken_as_resolved": "12%"}, "Young's modulus": {"bar": "missed, with an error in a change of 21% (23% among films), against a bar of 11% and 64% for predicting no change", "least_change_taken_as_resolved": "26%"}, "refractive index": {"bar": "missed, with an error in a change of 4.1% among films, against a bar of 3.5% and 19% for predicting no change", "least_change_taken_as_resolved": "7%"}, "dielectric constant κ": {"bar": "missed, with an error in a change of 37% (45% among films), against a bar of 15% and 90% for predicting no change", "least_change_taken_as_resolved": "57%"}, "mean bond length": {"bar": "missed, with an error in a change of 2.7% among films, against a bar of 2% and 22% for predicting no change", "least_change_taken_as_resolved": "4%"}, "mean coordination number": {"bar": "missed, with an error in a change of 13% (15% among films), against a bar of 10% and 69% for predicting no change", "least_change_taken_as_resolved": "17%"}}}, "atoms_in_the_cell": {"In": 10, "O": 57, "W": 4, "Zn": 30}, "density_g_per_cm3": 6.258, "youngs_modulus_gpa": 86.606, "mean_coordination": 4.523, "mean_bond_length_angstrom": 2.011, "formation_energy_ev_per_atom": -1.702, "static_dielectric_constant": 15.802, "refractive_index": 2.167, "bulk_modulus_gpa": 92.322, "shear_modulus_gpa": 32.228, "electronic_dielectric_constant": 4.408, "hse06_gap_between_levels_at_gamma_ev": 2.654, "failures": [], "structure_from_the_learned_potential": {"cubic_cell_side_angstrom": 10.841, "positions_angstrom": {"In": [[7.262, 5.974, 4.118], [2.018, 4.028, 1.282], [10.628, 6.306, 6.847], [9.271, 0.777, 4.799], [2.756, 3.528, 4.586], [4.932, 4.916, 9.772], [10.276, 4.687, 9.739], [10.196, 4.563, 3.46], [3.774, 0.308, 5.001], [5.501, 1.12, 8.124]], "O": [[2.665, 2.229, 0.116], [1.535, 4.731, 3.385], [9.85, 4.764, 5.477], [0.591, 7.314, 8.553], [8.468, 3.144, 0.457], [8.337, 7.648, 4.901], [6.966, 8.545, 10.012], [5.121, 4.05, 3.981], [8.582, 6.926, 7.523], [6.809, 10.079, 1.557], [5.45, 6.79, 4.81], [3.252, 7.097, 3.291], [8.53, 4.018, 8.376], [6.931, 4.625, 5.715], [5.375, 1.436, 4.214], [9.754, 8.848, 1.543], [5.601, 6.084, 7.974], [2.306, 2.094, 8.056], [3.113, 5.434, 8.905], [1.065, 5.428, 0.117], [6.646, 6.617, 2.216], [0.524, 0.69, 1.265], [10.102, 1.491, 6.666], [2.702, 9.463, 4.155], [7.81, 2.298, 4.96], [4.508, 8.059, 1.056], [5.341, 2.659, 6.657], [10.487, 6.566, 2.868], [8.126, 4.449, 2.865], [8.915, 0.522, 0.175], [0.588, 7.481, 5.349], [9.31, 6.197, 10.81], [7.559, 0.987, 8.758], [6.779, 5.599, 10.322], [10.696, 2.556, 10.119], [3.008, 2.666, 2.681], [2.166, 1.602, 5.08], [5.138, 0.144, 9.963], [5.227, 9.449, 4.224], [6.451, 8.655, 7.165], [5.877, 1.998, 1.521], [1.537, 8.279, 0.588], [10.746, 3.208, 1.937], [9.312, 9.458, 7.507], [3.66, 8.402, 9.164], [3.664, 10.574, 1.641], [4.412, 10.747, 6.909], [10.349, 9.985, 4.235], [4.101, 4.769, 1.002], [0.305, 4.502, 7.869], [0.228, 10.686, 9.414], [8.954, 1.315, 2.677], [7.782, 10.257, 5.488], [2.798, 4.781, 6.165], [5.525, 2.904, 9.452], [1.522, 10.071, 6.928], [3.535, 7.891, 6.298]], "W": [[4.206, 8.044, 4.628], [9.97, 1.882, 0.839], [8.025, 8.746, 6.413], [6.154, 2.982, 5.131]], "Zn": [[8.111, 7.047, 9.547], [0.401, 9.137, 8.239], [7.099, 10.54, 10.34], [7.826, 5.353, 1.063], [10.805, 7.026, 0.987], [2.206, 3.975, 7.909], [7.342, 5.336, 7.521], [8.646, 10.302, 1.98], [0.205, 9.731, 0.339], [4.102, 9.534, 10.702], [4.687, 6.353, 1.874], [9.41, 0.496, 8.348], [5.445, 0.237, 2.451], [9.721, 3.409, 6.879], [2.346, 1.09, 1.791], [1.418, 6.542, 3.949], [4.759, 3.359, 2.199], [1.484, 1.416, 9.607], [3.933, 5.991, 7.058], [3.216, 9.436, 7.639], [9.838, 8.261, 3.52], [7.552, 2.649, 2.205], [1.041, 9.369, 5.202], [4.563, 1.824, 10.813], [2.104, 6.954, 9.772], [7.505, 2.883, 9.582], [1.263, 1.188, 6.748], [5.536, 7.893, 8.793], [2.821, 8.787, 2.009], [6.494, 8.227, 1.111]]}}, "structure_relaxed_by_dft": {"cubic_cell_side_angstrom": 10.807, "positions_angstrom": {"In": [[7.291, 5.961, 4.097], [2.026, 4.006, 1.279], [10.615, 6.264, 6.815], [9.23, 0.782, 4.793], [2.763, 3.539, 4.568], [4.91, 4.899, 9.743], [10.261, 4.66, 9.704], [10.187, 4.516, 3.443], [3.719, 0.346, 4.98], [5.422, 1.152, 8.103]], "O": [[2.641, 2.215, 0.125], [1.551, 4.725, 3.349], [9.826, 4.737, 5.448], [0.585, 7.276, 8.52], [8.439, 3.132, 0.469], [8.35, 7.625, 4.887], [6.948, 8.518, 9.97], [5.084, 4.086, 3.985], [8.563, 6.913, 7.492], [6.801, 10.044, 1.545], [5.501, 6.847, 4.759], [3.269, 7.073, 3.289], [8.503, 4.013, 8.364], [6.906, 4.652, 5.706], [5.336, 1.484, 4.237], [9.717, 8.796, 1.519], [5.561, 6.066, 7.948], [2.384, 2.068, 8.03], [3.095, 5.408, 8.886], [1.071, 5.4, 0.113], [6.66, 6.587, 2.196], [0.503, 0.666, 1.277], [10.07, 1.484, 6.651], [2.695, 9.436, 4.127], [7.777, 2.293, 5.013], [4.509, 8.019, 1.039], [5.282, 2.72, 6.67], [10.433, 6.521, 2.86], [8.106, 4.404, 2.876], [8.879, 0.505, 0.158], [0.587, 7.463, 5.333], [9.287, 6.16, 10.77], [7.504, 0.997, 8.715], [6.764, 5.56, 10.281], [10.668, 2.531, 10.064], [3.018, 2.639, 2.686], [2.107, 1.63, 5.061], [5.097, 0.138, 9.917], [5.217, 9.508, 4.145], [6.407, 8.611, 7.126], [5.861, 1.95, 1.537], [1.536, 8.235, 0.579], [10.735, 3.203, 1.903], [9.282, 9.439, 7.511], [3.624, 8.364, 9.128], [3.646, 10.532, 1.623], [4.398, 10.718, 6.863], [10.317, 9.973, 4.19], [4.098, 4.735, 1.001], [0.31, 4.46, 7.838], [0.24, 10.654, 9.38], [8.939, 1.319, 2.675], [7.77, 10.215, 5.473], [2.736, 4.809, 6.134], [5.484, 2.892, 9.449], [1.512, 10.054, 6.898], [3.554, 7.887, 6.258]], "W": [[4.226, 8.07, 4.586], [9.933, 1.869, 0.822], [8.005, 8.699, 6.412], [6.125, 3.012, 5.145]], "Zn": [[8.097, 7.026, 9.516], [0.385, 9.102, 8.203], [7.066, 10.516, 10.3], [7.817, 5.304, 1.057], [10.778, 6.981, 0.985], [2.209, 3.95, 7.885], [7.304, 5.33, 7.514], [8.633, 10.265, 1.989], [0.205, 9.688, 0.326], [4.082, 9.498, 10.666], [4.691, 6.318, 1.873], [9.358, 0.507, 8.327], [5.426, 0.179, 2.491], [9.66, 3.39, 6.857], [2.32, 1.071, 1.813], [1.43, 6.522, 3.946], [4.775, 3.342, 2.214], [1.51, 1.387, 9.568], [3.885, 6.003, 7.043], [3.197, 9.411, 7.607], [9.815, 8.228, 3.506], [7.52, 2.619, 2.218], [1.03, 9.35, 5.177], [4.536, 1.793, 0.015], [2.097, 6.933, 9.753], [7.466, 2.875, 9.562], [1.25, 1.205, 6.752], [5.51, 7.875, 8.767], [2.811, 8.74, 1.996], [6.503, 8.191, 1.105]]}}, "run_times": ["r²SCAN response to a field in our DFT code, 4 runs (97 to 104 atoms): 32 to 40 s each on one H100."]}